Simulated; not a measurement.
{"formula": "Sr2CaO3", "space_group": "P-3m1", "property": "point defect", "of": {"defect": "F on O's site", "site": ["O", "2d", "1/3", "2/3", 0.8459]}, "method": {"name": "HSE06 supercell at one k-point, with the atoms held where r²SCAN left them after a search in PBEsol, and corrected for its size", "program": "VASP 6.6.1, with our DFT code for the band gap and the permittivities, and pydefect 0.10.1 for the correction"}, "notes": ["Charges from +1 to −1 were calculated, in a supercell of 54 atoms whose images lie 10.7 Å apart. There, at one mean-value k-point, away from Γ, VASP relaxed eleven defect structures with PBEsol, and then, with r²SCAN, the best at each charge that the defect held. A relaxation stops, often at its first step in the second functional, once it is predicted to gain under 4 meV more in the first or 8 meV in the second, and that gain is counted. One that runs out of steps may have up to 50 meV left. The size correction (after Kumagai and Oba) uses a static permittivity of 16.2 to 16.4 by axis. Of two sites it is on the one that is lowest at a charge of +1, by 0.02 eV in PBEsol. Its other charges were started only there, and on another site its levels may differ.", "Only the nearest neighbours are listed, so longer bonds may be left out.", "The remaining notes are on the crystal's structure and ground state.", "The gap in r²SCAN is typically 20 to 30% too narrow, by our tests."], "caution": "Some of these results are doubtful; see the notes after them.", "values": {"host_band_gap_eV": 4.87, "stable_charges": [1, 0], "transition_levels": [{"charges": "+1/0", "above_valence_band_eV": 4.84, "below_conduction_band_eV": 0.03, "kind": "shallow donor"}]}, "structure": {"cell": {"a": 3.561, "c": 8.746}, "sites": [["Sr", "2d", "1/3", "2/3", 0.327], ["Ca", "1a", 0, 0, 0], ["O", "1b", 0, 0, 0.5], ["O", "2d", "1/3", "2/3", 0.8459]], "relaxed_in": "r²SCAN", "starting_structure": "a calculated one from the Open Quantum Materials Database"}, "ground_state": {"method": "r²SCAN", "program": "our DFT code", "energy_above_hull_meV_per_atom": 25, "magnetic_order": "none"}, "notes_on_the_results": {"notes": ["VASP then ran HSE06 on two of the defect's structures and on the perfect cell, with the atoms held. Those are the states that were stable in r²SCAN or might become so, and the hybrid hasn't tested any other charge. The valence-band top is the perfect cell's highest level, moved by r²SCAN's step from its k-point to the true top, and the gap of 4.9 eV is HSE06's by our DFT code.", "As the Fermi level rises through the gap, the defect's charge goes from +1 to 0. (+1/0) is shallow: no deeper state of its electron was found, and a hydrogen-like model with a calculated band mass of 0.53 free-electron masses binds it by roughly 0.027 eV. No negative state was found to be stable in the gap.", "Counting from the valence-band top, the study from r²SCAN's energies, in the same gap, has (+1/0) shallow, about 0.027 eV from the conduction-band bottom by a hydrogen-like model.", "At a charge of +1, it has 3 Ca at 2.58 Å and 3 Sr at 2.63 Å, where O had 3 Ca at 2.46 Å and 3 Sr at 2.55 Å.", "In HSE06 some of the charge is in a band at a charge of 0, so that state is left out.", "At a charge of −1 the extra electrons spread widely from each of the search's usual starting structures that settled in PBEsol, whose conduction band lies too low. So four distorted starting structures were relaxed again at a k-point where that band lies 0.38 eV higher. None gave a settled structure with those electrons localised in the gap. A DX centre isn't ruled out.", "These further numbers aren't settled. A state at a charge of 0 isn't counted, since some of the charge is in a band. If it is counted, then by HSE06's own states, at +1 and 0, (+1/0) lies 0.03 eV inside the conduction band. The energy of so spread an electron depends on the cell. At its one k-point, the perfect crystal's lowest empty level lies 0.35 eV above the conduction-band bottom, and the electron gains up to 0.15 eV by exchange with itself.", "A shallow level's depth isn't the hybrid's own, since the model takes its mass and permittivity from the study in r²SCAN. HSE06 often makes so wide a gap too narrow, by a few tenths of an eV or, in the widest, by over 2 eV, so levels may lie further from one edge or both than is given, and one just inside the true gap may be missed."], "on_the_method": {"known_error": "Twenty donors' levels were 0.13 eV from measured ones on average, but the eight deeper than 0.1 eV were 0.3 off and the worst 1.2."}}, "run_times": {"this_property": ["Our DFT code, r²SCAN single point (6 atoms, 144 k-points): 5 s on 4 vCPUs (AMD EPYC).", "Our DFT code, HSE06 single point with band energies (6 atoms, 81 k-points, bands at 1 k-point): 13 s on 16 vCPUs (AMD EPYC).", "Our DFT code, r²SCAN single point with band energies (6 atoms, 243 k-points, bands at 4 k-points): 5 s on 4 vCPUs (AMD EPYC).", "Our DFT code, r²SCAN DFPT Γ-point phonons, permittivity and Born charges with their ground state (6 atoms, 144 k-points, further k-points of its own for the field's response): 26 s on 4 vCPUs (AMD EPYC).", "pydefect, finite-size charge corrections, 11 runs: 2 to 3 s each on 4 vCPUs, summing to 25 s.", "Its runs, timed or not, include those on the perfect crystal, and the semilocal search for the defect's structures."]}}